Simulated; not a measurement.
{"formula": "CuCo3Sn2S8", "space_group": "Imm2", "property": "Mössbauer parameters", "of": {"nucleus": "119Sn"}, "method": {"name": "r²SCAN", "program": "dft", "known_error": "In our tests its isomer shifts missed 27 measured ones by 0.12 mm/s on average, and its splittings were typically a quarter off, and too large for tin(II)."}, "notes": ["The parameters are for atoms at rest. Velocities are for the γ ray of 23.87 keV. The splitting has the sign of eQVzz, for the excited level's tabulated quadrupole moment Q of −132 mb (Stone, IAEA, INDC(NDS)-0833, 2021).", "The hyperfine field rests on the calculated magnetic order, leaves out its orbital and dipolar parts, and isn't given as a value. At Sb in Pd₂MnSb it was 15% too large (Phys. Rev. C 13, OSTI 7362589).", "The isomer shift is against CaSnO₃ or SnO₂, from the density at the nucleus by a straight line that is fitted to the measured shifts of 27 sites. How well it ranks similar crystals hasn't been tested.", "Spin–orbit coupling is left out, which can move the gradients at and beside Sn. In our tests it moved some heavy elements' by next to nothing, and Bi's in Bi₂Se₃ by over half.", "The gradients are those of the magnetic state, whose order, uneven filling of the orbitals or slight distortion can give a site a gradient or an asymmetry that the structure's symmetry forbids.", "The remaining notes are on the crystal's structure and ground state.", "r²SCAN can give a metal moments that are too large, or that the real one lacks, and can choose the wrong order."], "caution": "The crystal's structure or ground state is in some doubt; see the notes after the results.", "values": {"sites": {"Sn": {"isomer_shift_mm_per_s": 1.4, "quadrupole_splitting_mm_per_s": 0.33, "Vzz_1e21_V_per_m2": -3.86, "asymmetry": 0.47, "Vzz_axis": "at 31° to its shortest bond (to S)", "contact_hyperfine_field_T": null}}}, "structure": {"cell": {"a": 6.995, "b": 7.194, "c": 9.905}, "sites": [["Cu", "2a", 0, 0, 0], ["Co", "2b", 0, 0.5, 0.2699], ["Co", "4c", 0.2516, 0, 0.3838], ["Sn", "4d", 0, 0.2505, 0.6343], ["S", "4c", 0.2461, 0, 0.1515], ["S", "4c", 0.2556, 0, 0.6165], ["S", "4d", 0, 0.2155, 0.3788], ["S", "4d", 0, 0.2817, 0.8869]], "relaxed_in": "r²SCAN", "starting_structure": "a calculated one from the Materials Project"}, "ground_state": {"method": "r²SCAN", "program": "dft", "energy_above_hull_meV_per_atom": 38, "magnetic_order": "ferromagnetic", "kind_of_order_is_decided_in_this_method": false}, "notes_on_the_results": {"notes": ["At Sn the calculation gives a contact hyperfine field of −6.5 T, counted as positive along the crystal's net spin moment.", "By Löwdin's projections, Sn's valence shell holds 1.22 s and 1.98 p electrons, of which the p orbital along the axis of Vzz holds 0.67 electrons, and the two across it 0.65 each on average. These counts move charge from anions to cations, so they compare only between sites with like neighbours, and to about 0.03 electron. In our tests an imbalance of under 0.2 electron followed the gradient poorly. In a few test crystals an s electron was worth about +3.6 mm/s of shift, and a p electron −0.4.", "The remaining notes are on the crystal's structure and ground state.", "The magnetic order is undecided, since the lowest states are too close to rank with confidence.", "The ground state's bands, in r²SCAN, touch or overlap only slightly, and that functional can close a real gap."]}, "run_times": {"this_property": ["r²SCAN single point with electric field gradients, 2 runs (14 atoms, spin-polarised): 65 s (7×7×7 k-mesh) and 2.5 min (9×9×9 k-mesh) on 16 vCPUs (AMD EPYC).", "r²SCAN single point (14 atoms, 384 k-points, spin-polarised): 90 s on 16 vCPUs (AMD EPYC).", "Together these used 81 vCPU-minutes."]}}